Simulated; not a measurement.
{"material": "Fe(110) on C(001) (diamond structure)", "family": "metal films on covalent crystals", "design": {"metal": "Fe(110)", "substrate": "diamond(001)"}, "interface": "Fe(110) on C(001) (diamond structure)", "metal_structure": "bcc", "model": "A clean film on a clean face, at 0 K. It is strained to a common cell with at least six of its atoms to a layer, and never to a smaller one or a multiple of that, even where the two lattices match, so it usually meets the face at many different sites. The work of adhesion is the work to part them, or twice the metal's surface energy if that is less. The contact angle follows from it by the Young–Dupré equation.", "method": "r²SCAN+rVV10 with PAW at 450 eV, in the DFT code. The learned potential PET-MAD searched for the face's reconstruction and the film's placing, and DFT relaxed the lowest that it found, with the ceramic's lower half held and the film's outer layers rigid. There is no dipole correction. Each material's crystal and surface energy, and an insulator's band edges, were calculated once beforehand, and aren't among this design's timed runs.", "check_against_measurements": {"summary": "This method failed its check. The work of adhesion was compared with published wetting, mostly read at second hand. Nearly all is of liquid drops, whose works were divided by 0.78, the median ratio of the liquids' measured tensions to the calculated surface energies. On 27 pairs, changes were 0.65 J/m² off, where 0.45 was allowed and predicting none gives 0.61, and the values were 0.7 J/m² too high on average, perhaps because the measured faces were oxidised. Changes of metal on one crystal were 0.44 off, against 0.70, and changes of crystal 0.92, against 0.36. The angle was not scored, and the height and the barrier are unchecked. Only six of the listed crystals were compared, and no film of Sb, Bi or a compound.", "properties": {}}, "warnings": ["PET-MAD has no spin and distorts iron films, so this placing is little better than random. A defect left in the film can lower the work by about 0.25 J/m².", "The pair was screened for reactions by a potential with no spin, which can miss this metal's."], "work_of_adhesion_J_per_m2": 4.11, "work_to_part_J_per_m2": 4.11, "work_to_part_before_sides_relax_J_per_m2": 6.76, "work_to_part_by_PET_MAD_J_per_m2": 4.08, "given_back_as_sides_relax_J_per_m2": {"film": 0.08, "ceramic": 2.57}, "contact_angle_degrees": 63, "metal_surface_energy_J_per_m2": 2.84, "ceramic_surface_energy_mean_of_both_faces_J_per_m2": 5.57, "first_layer_above_highest_ceramic_atom_angstrom": 1.62, "first_layer_to_nearest_ceramic_atom": {"Fe–C": {"least_angstrom": 1.94, "mean_angstrom": 2.01, "film_atoms": 9, "film_atoms_near_the_least": 9, "near_means_within_angstrom": 0.35}}, "in_the_top_angstrom_of_a_cell_of_the_bare_face": "4 C", "area_angstrom2": 50.6, "film_principal_strains": [0.0177, -0.0405], "angle_as_laid_between_film_shortest_in_plane_bond_and_face_shortest_repeat_degrees": 26.6, "k_mesh": [4, 4, 1], "electron_barrier_with_HSE06_edges_eV": 4.08, "ceramic_HSE06_gap_on_its_mesh_eV": 5.34, "barrier_range_over_the_middle_atoms_eV": 0.43, "barrier_definition": "The bulk's HSE06 conduction edge, lined up on the electrostatic potential at the slab's middle atoms, less the slab's r²SCAN+rVV10 Fermi level. The range is the span of those atoms' line-ups. That span is between single sites of a thin, relaxed slab, and isn't the mean's error. In 173 test designs the innermost atoms alone moved the mean by at most about 0.25 eV.", "bulk_HSE06_and_r2SCAN_edges_seconds_on_16_CPUs": 7, "structure_relaxed_by_PET_MAD": {"cell_angstrom": [[5.032, 5.032, 0.0], [-5.032, 5.032, 0.0], [0.0, 0.0, 26.171]], "elements": ["C", "C", "C", "C", "C", "C", "C", "C", "C", "C", "C", "C", "C", "C", "C", "C", "C", "C", "C", "C", "C", "C", "C", "C", "C", "C", "C", "C", "C", "C", "C", "C", "C", "C", "C", "C", "C", "C", "C", "C", "C", "C", "C", "C", "C", "C", "C", "C", "C", "C", "C", "C", "C", "C", "C", "C", "C", "C", "C", "C", "C", "C", "C", "C", "C", "C", "C", "C", "C", "C", "C", "C", "C", "C", "C", "C", "C", "C", "C", "C", "Fe", "Fe", "Fe", "Fe", "Fe", "Fe", "Fe", "Fe", "Fe", "Fe", "Fe", "Fe", "Fe", "Fe", "Fe", "Fe", "Fe", "Fe", "Fe", "Fe", "Fe", "Fe", "Fe", "Fe", "Fe", "Fe", "Fe", "Fe", "Fe", "Fe", "Fe", "Fe", "Fe", "Fe", "Fe", "Fe"], "positions_angstrom": [[0.687, 1.26, 5.5], [0.687, 3.776, 5.5], [0.687, 6.292, 5.5], [0.687, 8.807, 5.5], [-0.688, 6.292, 5.5], [-0.688, 8.808, 5.5], [-0.688, 1.26, 5.5], [-0.688, 3.776, 5.5], [-3.866, 5.033, 6.179], [1.165, 2.517, 6.179], [1.165, 5.033, 6.179], [1.165, 7.549, 6.179], [-1.166, 5.034, 6.179], [-1.166, 7.549, 6.179], [3.866, 5.034, 6.179], [-1.166, 2.518, 6.179], [-0.0, 0.001, 7.237], [-0.0, 2.517, 7.237], [-0.0, 5.033, 7.237], [-0.0, 7.549, 7.237], [-2.516, 5.033, 6.983], [2.516, 2.517, 6.983], [2.516, 5.033, 6.983], [-2.516, 2.517, 6.983], [-2.516, 6.291, 7.928], [2.516, 3.775, 7.928], [2.516, 6.291, 7.928], [-2.516, 3.775, 7.928], [-0.0, 1.259, 8.072], [-0.0, 3.775, 8.072], [-0.0, 6.291, 8.072], [-0.0, 8.807, 8.072], [1.258, 1.258, 8.896], [1.258, 3.774, 8.896], [1.258, 6.29, 8.896], [-3.774, 3.774, 8.896], [-1.258, 6.29, 8.896], [3.774, 3.774, 8.896], [-1.258, 1.258, 8.896], [-1.258, 3.774, 8.896], [-3.757, 5.031, 9.789], [1.278, 2.516, 9.781], [1.273, 5.033, 9.786], [1.28, 7.548, 9.782], [-1.275, 5.028, 9.788], [-1.28, 7.548, 9.78], [3.756, 5.034, 9.788], [-1.28, 2.518, 9.785], [0.001, 0.002, 10.655], [-0.0, 2.518, 10.63], [-0.001, 5.029, 10.654], [0.002, 7.547, 10.622], [-2.515, 5.026, 10.708], [2.514, 2.515, 10.711], [2.511, 5.036, 10.702], [-2.517, 2.519, 10.724], [-2.514, 6.265, 11.612], [2.515, 3.797, 11.607], [2.51, 6.279, 11.622], [-2.514, 3.789, 11.638], [0.0, 8.771, 11.497], [-0.0, 1.299, 11.508], [0.003, 3.74, 11.514], [-0.011, 6.319, 11.496], [1.212, 1.257, 12.464], [1.212, 3.766, 12.471], [1.189, 6.303, 12.474], [1.203, 8.799, 12.494], [-1.204, 6.296, 12.463], [-1.208, 8.803, 12.44], [-1.216, 1.271, 12.48], [-1.194, 3.77, 12.503], [-4.232, 5.034, 13.267], [1.242, 2.499, 13.341], [0.803, 5.038, 13.262], [1.084, 7.547, 13.349], [-0.812, 5.049, 13.278], [-1.196, 7.558, 13.312], [4.209, 5.028, 13.236], [-1.162, 2.514, 13.368], [-0.109, 7.844, 14.889], [-0.878, 5.393, 15.202], [3.128, 8.232, 15.106], [-1.479, 9.796, 15.013], [-2.455, 7.457, 14.814], [1.197, 9.968, 15.178], [1.773, 6.404, 14.805], [-3.908, 9.221, 15.029], [0.078, 12.125, 14.843], [1.521, 7.795, 16.713], [0.817, 5.566, 16.806], [-0.278, 3.376, 16.719], [-0.214, 9.331, 16.836], [-1.119, 7.055, 16.86], [-2.221, 4.807, 16.849], [-1.605, 11.373, 16.683], [-2.662, 8.797, 16.859], [-3.721, 6.615, 16.842], [0.265, 8.007, 18.653], [-0.854, 5.77, 18.653], [3.06, 8.566, 18.653], [-1.413, 9.684, 18.653], [-2.531, 7.448, 18.653], [1.383, 10.243, 18.653], [1.942, 6.33, 18.653], [-4.208, 9.125, 18.653], [-0.294, 11.92, 18.653], [1.662, 8.286, 20.671], [0.544, 6.05, 20.671], [-0.574, 3.814, 20.671], [-0.015, 9.964, 20.671], [-1.133, 7.727, 20.671], [-2.251, 5.491, 20.671], [-1.692, 11.641, 20.671], [-2.81, 9.404, 20.671], [-3.928, 7.168, 20.671]]}, "structure_relaxed_by_DFT": {"cell_angstrom": [[5.032, 5.032, 0.0], [-5.032, 5.032, 0.0], [0.0, 0.0, 26.171]], "elements": ["C", "C", "C", "C", "C", "C", "C", "C", "C", "C", "C", "C", "C", "C", "C", "C", "C", "C", "C", "C", "C", "C", "C", "C", "C", "C", "C", "C", "C", "C", "C", "C", "C", "C", "C", "C", "C", "C", "C", "C", "C", "C", "C", "C", "C", "C", "C", "C", "C", "C", "C", "C", "C", "C", "C", "C", "C", "C", "C", "C", "C", "C", "C", "C", "C", "C", "C", "C", "C", "C", "C", "C", "C", "C", "C", "C", "C", "C", "C", "C", "Fe", "Fe", "Fe", "Fe", "Fe", "Fe", "Fe", "Fe", "Fe", "Fe", "Fe", "Fe", "Fe", "Fe", "Fe", "Fe", "Fe", "Fe", "Fe", "Fe", "Fe", "Fe", "Fe", "Fe", "Fe", "Fe", "Fe", "Fe", "Fe", "Fe", "Fe", "Fe", "Fe", "Fe", "Fe", "Fe"], "positions_angstrom": [[0.687, 1.26, 5.5], [0.687, 3.776, 5.5], [0.687, 6.292, 5.5], [0.687, 8.807, 5.5], [-0.688, 6.292, 5.5], [-0.688, 8.808, 5.5], [-0.688, 1.26, 5.5], [-0.688, 3.776, 5.5], [-3.866, 5.033, 6.179], [1.165, 2.517, 6.179], [1.165, 5.033, 6.179], [1.165, 7.549, 6.179], [-1.166, 5.034, 6.179], [-1.166, 7.549, 6.179], [3.866, 5.034, 6.179], [-1.166, 2.518, 6.179], [-0.0, 0.001, 7.237], [-0.0, 2.517, 7.237], [-0.0, 5.033, 7.237], [-0.0, 7.549, 7.237], [-2.516, 5.033, 6.983], [2.516, 2.517, 6.983], [2.516, 5.033, 6.983], [-2.516, 2.517, 6.983], [-2.516, 6.291, 7.928], [2.516, 3.775, 7.928], [2.516, 6.291, 7.928], [-2.516, 3.775, 7.928], [-0.0, 1.259, 8.072], [-0.0, 3.775, 8.072], [-0.0, 6.291, 8.072], [-0.0, 8.807, 8.072], [1.258, 1.258, 8.896], [1.258, 3.774, 8.896], [1.258, 6.29, 8.896], [-3.774, 3.774, 8.896], [-1.258, 6.29, 8.896], [3.774, 3.774, 8.896], [-1.258, 1.258, 8.896], [-1.258, 3.774, 8.896], [-3.757, 5.032, 9.788], [1.28, 2.516, 9.781], [1.275, 5.031, 9.786], [1.278, 7.548, 9.781], [-1.273, 5.034, 9.787], [-1.28, 7.548, 9.784], [3.758, 5.029, 9.789], [-1.279, 2.516, 9.78], [0.001, -0.002, 10.658], [0.002, 2.515, 10.625], [0.003, 5.033, 10.656], [-0.0, 7.548, 10.631], [-2.514, 5.035, 10.703], [2.515, 2.516, 10.721], [2.514, 5.028, 10.706], [-2.518, 2.515, 10.711], [-2.516, 6.273, 11.623], [2.516, 3.791, 11.631], [2.514, 6.264, 11.609], [-2.513, 3.797, 11.608], [0.0, 8.768, 11.514], [0.001, 1.293, 11.503], [0.006, 3.738, 11.502], [-0.002, 6.328, 11.511], [1.204, 1.268, 12.474], [1.198, 3.76, 12.481], [1.214, 6.302, 12.476], [1.219, 8.799, 12.473], [-1.206, 6.301, 12.478], [-1.206, 8.795, 12.486], [-1.213, 1.265, 12.459], [-1.204, 3.76, 12.459], [-4.217, 5.033, 13.265], [1.196, 2.504, 13.369], [0.806, 5.036, 13.273], [1.221, 7.555, 13.327], [-0.822, 5.02, 13.241], [-1.203, 7.548, 13.38], [4.216, 5.045, 13.266], [-1.199, 2.508, 13.301], [0.171, 7.875, 14.924], [-0.882, 5.656, 15.08], [3.016, 8.424, 14.944], [-1.441, 9.639, 15.096], [-2.514, 7.399, 14.862], [1.428, 10.189, 15.131], [1.904, 6.263, 14.972], [-4.145, 9.078, 15.058], [-0.196, 11.948, 14.914], [1.652, 8.193, 17.015], [0.557, 5.973, 17.07], [-0.568, 3.729, 17.055], [-0.014, 9.88, 17.054], [-1.136, 7.638, 17.019], [-2.243, 5.4, 17.089], [-1.679, 11.576, 17.014], [-2.795, 9.329, 17.076], [-3.911, 7.098, 17.012], [0.274, 7.911, 19.08], [-0.844, 5.674, 19.08], [3.07, 8.47, 19.08], [-1.403, 9.588, 19.08], [-2.521, 7.352, 19.08], [1.392, 10.147, 19.08], [1.952, 6.234, 19.08], [-4.198, 9.029, 19.08], [-0.285, 11.824, 19.08], [1.672, 8.19, 21.098], [0.554, 5.954, 21.098], [-0.564, 3.718, 21.098], [-0.005, 9.868, 21.098], [-1.123, 7.631, 21.098], [-2.242, 5.395, 21.098], [-1.682, 11.545, 21.098], [-2.801, 9.309, 21.098], [-3.919, 7.072, 21.098]]}, "notes_on_the_results": {"warnings": ["The ceramic's top, from which the height is taken, is at its highest C, and 0.20 Å above the bare face's. Of the atoms in its outer 1 Å, 4 of 16 C have risen by 0.12 to 0.20 Å. The rest have kept their heights within 0.1 Å."]}, "run_times": ["search of a film's placings with PET-MAD (116 atoms): 161 s on 16 vCPUs (AMD EPYC).", "r²SCAN+rVV10 relaxation of a slab (116 atoms): 657 s on 60 vCPUs (AMD EPYC).", "r²SCAN+rVV10 relaxation of a slab, 5 runs (36 to 80 atoms): 49 to 639 s each on 16 vCPUs (AMD EPYC, Intel Xeon).", "r²SCAN+rVV10 levels of a slab (116 atoms): 87 s on 60 vCPUs (AMD EPYC)."]}